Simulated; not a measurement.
{"formula": "CaIrO3", "space_group": "Cmcm", "property": "the elastic constants, and the bulk, shear and Young's moduli", "method": {"name": "small strains, starting from the crystal as relaxed in rVV10", "program": "VASP 6.6.1", "run_in": "rVV10", "as_run": ["VASP strained the relaxed crystal, in rVV10."], "in_general": "The cell is strained slightly along each independent direction, its atoms are relaxed, and the elastic constants are read from the stresses, in the ground state's own method and magnetic order. The moduli are Hill's means for a dense polycrystal at 0 K. They say how a perfect crystal gives at first, and nothing of when it yields or breaks. Our DFT code, VASP or ABINIT gives the forces and stresses, and our own scripts fit the constants to them. Outside our DFT code they also relax the atoms, and they correct VASP's stress for its cutoff.", "caveats": ["The ground state's runs didn't search the filling of the open d or f shell, so a state of lower energy, perhaps with a gap, may have been missed."]}, "notes": ["VASP strained the relaxed crystal, in rVV10."], "structure": {"cell": {"a": 3.22, "b": 9.884, "c": 7.37}, "sites": [["Ca", "4c", 0, 0.2489, 0.25], ["Ir", "4a", 0, 0, 0], ["O", "4c", 0, 0.9199, 0.25], ["O", "8f", 0, 0.373, 0.5511]], "relaxed_in": "rVV10", "starting_structure": "a measured one from the Crystallography Open Database"}, "values": {"bulk_modulus_in_GPa": null, "shear_modulus_in_GPa": null, "Young's_modulus_in_GPa": null}, "notes_on_the_results": {"notes": ["Stiffness: no result. A strained cell's calculation didn't finish."]}, "run_times": {"this_calculation": ["The learned potential PET-OMat, finite-difference Hessian to precondition DFT's relaxation, 2 runs (20 atoms): 9 to 12 s each on 4 vCPUs.", "VASP, rVV10 relaxation in a fixed cell for the elastic constants (20 atoms, 14×14×14 k-mesh, spin-polarised, 4 steps): 7.1 h on 32 vCPUs (AMD EPYC).", "VASP, rVV10 relaxation in a fixed cell for the elastic constants, unfinished (20 atoms, 14×14×14 k-mesh, spin-polarised): 10 h on 32 vCPUs (AMD EPYC).", "Together these used 548 vCPU-hours."]}}